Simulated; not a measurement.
{"material": "Al0.67Sc0.33N with Y on 16.7% of the cation sites, as a (0001) film at -2% biaxial strain", "series": ["Wurtzites with 8 Y on cation sites, in a cell of 48 formula units, as a film at -2% strain: the host changes", "Al0.67Sc0.33N with 8 X on cation sites, in a cell of 48 formula units, as a film at -2% strain: the element X changes", "Al0.67Sc0.33N with n Y on cation sites, in a cell of 48 formula units, as a film at -2% strain: the number n changes", "Al0.67Sc0.33N with 8 Y on cation sites, in a cell of 48 formula units, as a film: the strain changes"], "method": "Plane-wave PAW DFT in our DFT code, with static nuclei, in a neutral periodic cell of 48 formula units, Al24Sc16Y8N48. Structures were searched with the learned potential PET-MAD, which also proposed the steps, and relaxed on r²SCAN+rVV10's forces at the k-point (¼, ¼, ¼). Values in r²SCAN, PBEsol and LDA are each relaxed again in that functional, on its own lattice, and HSE06's are single points on the r²SCAN+rVV10 structures. Energies, gaps and charges are taken on four k-points that include Γ, after a search for lower electronic states, which also tries spin in the main method, and in the others if the gap is narrow. A gap is between the last filled and the first empty level there, a defect's included. The smooth cutoff is centred at 570 eV, or 510 eV in HSE06. The film is a bulk cell with no surfaces, whose plane is held at this strain from the same composition's stress-free wurtzite phase (positive is tensile). Its height is free. The cations are in one fixed quasi-random arrangement. Coordinations are Hoppe's effective ones, with their weighted bond lengths. The dopants' and vacancies' sites aren't searched again in the reversed state, so it can differ in energy. Uniform reversal is a climbing elastic band on which the columns of atoms along c are held in step. The atoms are otherwise free. A barrier is its top over the starting state. That top wasn't tested for a second unstable direction, so a lower way may lie beside it. The polarisation is half the charge that a reversal moves along c, by Berry phases. Those phases, and the images' and the reversed state's energies, are at (¼, ¼, ¼). The steepest slope is the field along c at which the band's own path would run downhill throughout. Nothing is relaxed in a field, so it only estimates the intrinsic coercive field. Real films switch by nuclei and moving walls, at lower fields. The free path holds no atoms, and its barrier depends on the cell's size. It was searched with PET-MAD, on which its way between the saddles rests. The other methods have only the saddle that is highest in the main one.", "known_errors": ["The checks against measurements give mean differences, for r²SCAN+rVV10 unless another method is named. Our marks were set beforehand. A value's is in brackets, and changes between compositions or stresses have to be within 50% of their size, with 80% going the right way.", "The polarisation, against the remanent one of AlScN, AlBN, AlYN, AlGdN, GaScN and ZnMgO films: 7% off on 15 values (mark 10%); the changes are 37% off; 6 of 6 go the right way. This met our marks.", "The steepest slope of a uniform reversal's energy against its polarisation, in stress-free cells, against alloy films' coercive fields: 4.0 times as large on 9 values (mark 50%). This missed our marks. In clamped AlScN it's 6 times. Films switch by nuclei and moving walls.", "That slope's relative changes, against those of coercive fields: the changes are 39% off; 12 of 14 go the right way. This met our marks.", "Barriers have no measured values. Other dopants weren't checked, nor the effects of vacancies.", "VASP's r²SCAN+rVV10 differs by 1% on 6 barriers (of 228 meV per formula unit on average).", "In undoped crystals, on 24 barriers (of 409 meV per formula unit on average), the differences from the RPA are 3% for r²SCAN+rVV10, 4% for r²SCAN, 8% for PBEsol, 4% for LDA and 2% for HSE06.", "The free path is searched twice, the second time harder, and the lower sound one is kept. ", "Our DFT code warns that the Berry phases' mesh is coarse, but 2×2×4 k-points changed 7 polarisations by 0.2% at most.", "Another quasi-random arrangement of the dopants changed 12 uniform barriers by 4% on average, and 19 meV per formula unit at most."], "starting_state": {"r²SCAN+rVV10": {"a_A": 3.336, "c_A": 5.156, "c_over_a": 1.545, "mean_u": 0.3948, "least_and_most_buckling_of_a_column_A": [0.32, 0.72], "volume_per_cation_site_A3": 24.84, "by_element": {"Al": {"coordination": 4.0, "bond_A": 1.909, "bader_charge_e": 2.49}, "Sc": {"coordination": 4.0, "bond_A": 2.085, "bader_charge_e": 1.87}, "Y": {"coordination": 4.0, "bond_A": 2.213, "bader_charge_e": 1.96}, "N": {"coordination": 3.6, "bond_A": 1.979, "bader_charge_e": -2.19}}, "mean_stress_in_the_plane_GPa": -4.4}, "gap_eV": {"r²SCAN+rVV10": 3.23, "HSE06": 4.08}}, "uniform_reversal": {"by the layered hexagonal structure": {"motion": "Each buckled layer flattens, and buckles the other way.", "barrier_meV_per_formula_unit": {"r²SCAN+rVV10": 276.5, "r²SCAN": 294.8, "PBEsol": 224.3, "LDA": 211.8, "HSE06": 279.7}, "polarisation_uC_per_cm2": {"r²SCAN+rVV10": 104.4, "r²SCAN": 105.5, "PBEsol": 101.9, "LDA": 101.3}, "steepest_slope_as_a_field_there_and_back_MV_per_cm": {"r²SCAN+rVV10": [31.1, 31.1], "r²SCAN": [27.9, 27.6], "PBEsol": [30.5, 30.3], "LDA": [31.6, 31.0]}, "reversed_state's_energy_meV_per_formula_unit": {"r²SCAN+rVV10": -0.9, "r²SCAN": -1.0, "PBEsol": -0.7, "LDA": -0.4}, "r²SCAN+rVV10": {"anions'_mean_travel_against_the_cations_A": 1.085, "effective_charge_of_an_anion_over_that_travel_e": -2.98, "images": {"charge_switched_uC_per_cm2": [0.0, 1.4, 5.9, 15.9, 37.7, 69.4, 104.4, 138.9, 170.1, 192.3, 203.0, 207.2, 208.7], "energy_meV_per_formula_unit": [0.0, 6.4, 29.2, 73.6, 149.6, 237.0, 275.4, 238.4, 152.6, 74.0, 27.7, 5.2, -0.9], "largest_force_left_eV_per_A": 0.08}}, "top": {"r²SCAN+rVV10": {"a_A": 3.336, "c_A": 4.671, "c_over_a": 1.4, "mean_u": 0.5, "least_and_most_buckling_of_a_column_A": [-0.01, 0.02], "volume_per_cation_site_A3": 22.51, "by_element": {"Al": {"coordination": 3.4, "bond_A": 1.862, "bader_charge_e": 2.5}, "Sc": {"coordination": 4.3, "bond_A": 2.075, "bader_charge_e": 1.85}, "Y": {"coordination": 4.5, "bond_A": 2.212, "bader_charge_e": 1.93}, "N": {"coordination": 3.4, "bond_A": 1.955, "bader_charge_e": -2.19}}, "mean_stress_in_the_plane_GPa": -23.3}, "gap_eV": {"r²SCAN+rVV10": 1.38, "HSE06": 2.04}}}}, "lowest_free_path_found": {"search": "PET-MAD relaxed 10 paths, towards 1 reversed state. The one that was kept, by its r²SCAN+rVV10 top, began as the route by the layered hexagonal structure, taken by single columns. It has 19 high summits in PET-MAD, of which r²SCAN+rVV10 refined 1.", "barrier_meV_per_formula_unit": {"r²SCAN+rVV10": 55.1, "r²SCAN": 53.0, "PBEsol": 51.8, "LDA": 53.3, "HSE06": 51.3}, "r²SCAN+rVV10": {"barrier_eV_per_cell": 2.64, "barrier_over_the_lowest_uniform_one": 0.2, "columns_at_the_top": {"under a fifth of the way": 9, "on their way": 2, "over four fifths of the way": 13}}, "top": {"r²SCAN+rVV10": {"a_A": 3.336, "c_A": 5.2, "c_over_a": 1.559, "mean_u": 0.5194, "least_and_most_buckling_of_a_column_A": [-0.75, 0.73], "volume_per_cation_site_A3": 25.06, "by_element": {"Al": {"coordination": 3.9, "bond_A": 1.9, "bader_charge_e": 2.49}, "Sc": {"coordination": 4.0, "bond_A": 2.079, "bader_charge_e": 1.87}, "Y": {"coordination": 4.1, "bond_A": 2.228, "bader_charge_e": 1.97}, "N": {"coordination": 3.5, "bond_A": 1.971, "bader_charge_e": -2.19}}, "mean_stress_in_the_plane_GPa": -5.3}, "gap_eV": {"r²SCAN+rVV10": 3.02, "HSE06": 3.83}}}, "changes": {"from": "Al0.67Sc0.33N with Y on 16.7% of the cation sites, as a (0001) film at 0% biaxial strain", "the barrier to uniform reversal by the layered hexagonal structure, in meV per formula unit": {"r²SCAN+rVV10": 101.6, "r²SCAN": 107.0, "PBEsol": 92.2, "LDA": 88.1, "HSE06": 107.7, "methods_agree_on_the_sign": "yes"}, "the barrier on the lowest free path found, in meV per formula unit": {"r²SCAN+rVV10": 9.5, "r²SCAN": 8.1, "PBEsol": 10.9, "LDA": 12.7, "HSE06": 8.2, "methods_agree_on_the_sign": "yes"}, "the polarisation that reverses by the layered hexagonal structure, in μC/cm²": {"r²SCAN+rVV10": 14.9, "r²SCAN": 14.1, "PBEsol": 16.4, "LDA": 17.5, "methods_agree_on_the_sign": "yes"}}, "r²SCAN+rVV10_structure_at_the_top_by_the_layered_hexagonal_structure": {"cell_A": [[10.008, 0.0, 0.0], [0.0, 11.556, 0.0], [0.0, 0.0, 9.343]], "fractional_positions": {"Al": "0.9952 0.0055 0.9950; 0.1657 0.2465 0.9765; 0.0019 0.1586 0.2118; 0.9912 0.0058 0.4527; 0.9913 0.1509 0.7365; 0.1591 0.9293 0.2256; 0.0349 0.5029 0.4650; 0.9720 0.6762 0.7289; 0.1512 0.9277 0.7236; 0.3379 0.1616 0.2178; 0.5321 0.4068 0.2331; 0.5098 0.2474 0.4705; 0.3685 0.5073 0.9781; 0.4617 0.7519 0.9859; 0.4976 0.9211 0.2098; 0.4659 0.7487 0.4614; 0.4931 0.9210 0.7409; 0.8493 0.2409 0.9903; 0.6676 0.1712 0.2110; 0.8350 0.2486 0.4548; 0.6721 0.1611 0.7376; 0.8221 0.9241 0.2136; 0.6943 0.4858 0.4653; 0.8330 0.9214 0.7362", "Sc": "0.2192 0.4064 0.2211; 0.0487 0.5046 0.9812; 0.1287 0.7601 0.9712; 0.1254 0.7686 0.4778; 0.3240 0.9955 0.9777; 0.4977 0.2536 0.9779; 0.3394 0.9921 0.4709; 0.3300 0.1605 0.7298; 0.5417 0.4024 0.7081; 0.2962 0.6702 0.2237; 0.3826 0.5178 0.4660; 0.2940 0.6756 0.7224; 0.6630 0.0084 0.9773; 0.8779 0.4027 0.2252; 0.7890 0.7625 0.9726; 0.6138 0.6556 0.2192", "Y": "0.1611 0.2404 0.4710; 0.2178 0.4177 0.7244; 0.9584 0.6684 0.2249; 0.6696 0.0101 0.4745; 0.8942 0.3982 0.7168; 0.7094 0.4946 0.9751; 0.7855 0.7476 0.4804; 0.6138 0.6574 0.7266", "N": "0.9904 0.0000 0.2175; 0.1697 0.2318 0.2196; 0.9750 0.1567 0.4620; 0.1987 0.4288 0.4669; 0.9910 0.9981 0.7302; 0.1412 0.2398 0.7294; 0.0078 0.1623 0.9875; 0.2220 0.4039 0.9805; 0.0527 0.4996 0.2148; 0.1324 0.7736 0.2246; 0.9695 0.6502 0.4779; 0.1523 0.9413 0.4634; 0.0552 0.5330 0.7309; 0.1193 0.7732 0.7235; 0.9544 0.6636 0.9750; 0.1479 0.9273 0.9854; 0.3332 0.0019 0.2227; 0.4971 0.2485 0.2167; 0.3592 0.1646 0.4786; 0.5375 0.4009 0.4712; 0.3235 0.9886 0.7267; 0.5122 0.2321 0.7307; 0.3223 0.1659 0.9688; 0.5176 0.4210 0.9702; 0.3917 0.5094 0.2297; 0.4586 0.7676 0.2110; 0.3014 0.6841 0.4704; 0.5053 0.8959 0.4735; 0.3988 0.5241 0.7159; 0.4517 0.7718 0.7366; 0.3022 0.6596 0.9771; 0.4987 0.9079 0.9773; 0.6578 0.0084 0.2178; 0.8390 0.2335 0.2150; 0.6725 0.1913 0.4580; 0.8739 0.4085 0.4624; 0.6623 0.9991 0.7343; 0.8333 0.2217 0.7308; 0.6811 0.1810 0.9896; 0.8963 0.3935 0.9788; 0.6969 0.4843 0.2312; 0.7720 0.7690 0.2196; 0.5994 0.6357 0.4627; 0.8508 0.9168 0.4666; 0.7122 0.4896 0.7084; 0.8099 0.7615 0.7335; 0.6156 0.6656 0.9798; 0.8385 0.9302 0.9833"}}, "run_times": ["one route's r²SCAN+rVV10 relaxations and elastic bands in our DFT code, with starts and steps from PET-MAD (96 atoms): 1,632 s on 8 vCPUs (AMD EPYC 9755).", "a search for paths with PET-MAD, and its r²SCAN+rVV10 saddles in our DFT code, 2 runs (96 atoms): 2,437 to 5,967 s each on 16 vCPUs (AMD EPYC 9755, Intel Xeon Platinum 8375C).", "r²SCAN+rVV10 single points in our DFT code, with a search for lower electronic states and Bader charges (96 atoms): 742 s on 8 vCPUs (AMD EPYC 9755).", "the phases, bands and saddle relaxed again in r²SCAN, in our DFT code, with steps from PET-MAD (96 atoms): 1,023 s on 8 vCPUs (AMD EPYC 9755).", "r²SCAN single points in our DFT code, with a search for lower electronic states (96 atoms): 325 s on 8 vCPUs (AMD EPYC 9755).", "the phases, bands and saddle relaxed again in PBEsol, in our DFT code, with steps from PET-MAD (96 atoms): 711 s on 8 vCPUs (AMD EPYC 9755).", "PBEsol single points in our DFT code, with a search for lower electronic states (96 atoms): 46 s on 8 vCPUs (AMD EPYC 9755).", "the phases, bands and saddle relaxed again in LDA, in our DFT code, with steps from PET-MAD (96 atoms): 578 s on 8 vCPUs (AMD EPYC 9755).", "LDA single points in our DFT code, with a search for lower electronic states (96 atoms): 40 s on 8 vCPUs (AMD EPYC 9755).", "HSE06 single points in our DFT code, with a search for lower electronic states (96 atoms): 59 s on one H100.", "r²SCAN+rVV10 single points in our DFT code, with a search for lower electronic states and Berry phases (96 atoms): 732 s on 8 vCPUs (AMD EPYC 9755).", "r²SCAN single points in our DFT code, with a search for lower electronic states and Berry phases (96 atoms): 562 s on 8 vCPUs (AMD EPYC 9755).", "PBEsol single points in our DFT code, with a search for lower electronic states and Berry phases (96 atoms): 123 s on 8 vCPUs (AMD EPYC 9755).", "LDA single points in our DFT code, with a search for lower electronic states and Berry phases (96 atoms): 156 s on 8 vCPUs (AMD EPYC 9755)."]}